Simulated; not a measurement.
{"formula": "(NH4)2VO(P2O7)", "space_group": "P4bm", "property": "a calculation that gave no result", "of": {"calculation": "magnetocrystalline anisotropy", "settings": {"functional": "r2SCAN", "self-consistent": false}}, "method": {"name": "magnetocrystalline anisotropy, for the crystal as relaxed in r²SCAN+U+rVV10 (U = 1 eV on V)", "program": "dft"}, "notes": ["The remaining notes are on the crystal's structure and ground state.", "r²SCAN+U+rVV10 can choose the wrong magnetic order, or give one to a crystal that really has none.", "A U can give moments to a compound with one d electron that really has none, as it does the metal SrVO₃, and VO₂, whose ions really pair."], "structure": {"cell": {"a": 8.354, "c": 5.569}, "sites": [["N", "4c", 0.1687, 0.6687, 0], ["H", "4c", 0.1841, 0.6841, 0.1796], ["H", "4c", 0.2457, 0.7457, -0.0909], ["H", "8d", 0.0524, 0.6911, 0.9506], ["V", "2a", 0, 0, 0.4861], ["P", "4c", 0.3714, 0.8714, 0.4971], ["O", "2a", 0, 0, 0.7709], ["O", "2b", 0.5, 0, 0.3991], ["O", "4c", 0.3715, 0.8715, 0.7668], ["O", "8d", 0.076, 0.214, 0.3834]], "relaxed_in": "r²SCAN+U+rVV10 (U = 1 eV on V)", "starting_structure": "a calculated one from the Materials Project"}, "ground_state": {"method": "r²SCAN+U+rVV10", "program": "dft", "energy_above_hull_meV_per_atom": 14, "magnetic_order": "antiferromagnetic"}, "notes_on_the_results": {"notes": ["The anisotropy is not settled, since the spins' response to spin–orbit coupling could not be solved in second variation. Self-consistent runs, which don't need that response, weren't made."]}, "run_times": {"this_calculation": ["r²SCAN single point with force-theorem magnetic anisotropy, stopped by an error (42 atoms, 36 k-points, spin-polarised): 60 s on 16 vCPUs (AMD EPYC).", "r²SCAN single point (42 atoms, 36 k-points, spin-polarised): 27 s on 16 vCPUs (AMD EPYC).", "pymatgen, Ewald sums of magnetic dipoles: 2 s on 4 vCPUs (AMD EPYC).", "Together these used 23 vCPU-minutes."]}}